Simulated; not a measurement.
{"formula": "SiSe2", "space_group": "Ibam", "property": "the gap and the moments in HISS, a hybrid with two range separations", "method": {"name": "a middle-range hybrid, starting from the crystal as relaxed in r²SCAN+rVV10", "program": "dft", "run_in": "HISS", "in_general": "HISS has exact exchange only at middle range (Lucero et al., 2012). Spin–orbit coupling and zero-point motion are left out. Allowing for those, in our tests it usually beat HSE06 in main-group semiconductors above 1.5 eV (tetrahedral ones mostly within 0.3), copper and silver halides, and wide-gap ionic crystals, though there it stays too narrow. Narrower gaps were too wide, and transition-metal oxides' by up to 3 eV. The DFT code gives the levels and the moments, and our own scripts find the band edges among them.", "caveats": ["The authors of HISS fitted its three parameters partly to the band gaps of a small set of solids, and this crystal may have been among them."]}, "notes": ["The DFT code calculated the crystal as relaxed in r²SCAN+rVV10, with no atom moved, in HISS, which has exact exchange only at middle range, on PBE: at most 36%, where two electrons are 0.8 Å apart, and none where they meet or are far apart."], "values": {"band_gap_by_HISS_in_eV": 3.01, "excess_of_the_least_direct_gap_over_the_band_gap_by_HISS_in_eV": 0.24}, "structure": {"cell": {"a": 5.999, "b": 9.57, "c": 5.849}, "sites": [["Si", "4a", 0, 0, 0.25], ["Se", "8j", 0.2146, 0.1244, 0]], "relaxed_in": "r²SCAN+rVV10", "starting_structure": "a measured one from the Crystallography Open Database"}, "notes_on_the_results": {"notes": ["Band gap (HISS): 3.01 eV, indirect, from a point near k = (0.6, 0, 0) to the zone-boundary point k = (0, 1, 0). The least direct gap is 3.25 eV, at the zone-boundary point k = (0, 1, 0). r²SCAN+rVV10's own gap is 2.01 eV, and its least direct gap is 2.22 eV. Here k is in the reciprocal axes of the conventional cell."]}, "run_times": {"this_calculation": ["HISS single point with band energies (6 atoms, 4×4×4 k-mesh, bands at 2 k-points): 19 s on 16 vCPUs (AMD EPYC)."]}}